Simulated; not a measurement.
{"formula": "TaNi14Zn", "space_group": "P4/mmm", "property": "electric field gradients and quadrupole couplings", "method": {"name": "r²SCAN", "program": "our DFT code", "known_error": "In our tests on 74 crystals, none a known magnet or with a U, 83 quadrupole couplings lay typically 10% from the measured ones, but small ones can be far off, and in four salts with nearly degenerate d orbitals Fe's Mössbauer splittings were mostly 1.6 to 3 times too large."}, "notes": ["The gradients are for atoms at rest. Vzz is the tensor's principal value of largest size. A coupling is the size of eQVzz/h, for the isotope's tabulated quadrupole moment Q (Stone, IAEA, INDC(NDS)-0833, 2021). A site's number counts its element's sites in the structure's order.", "Spin–orbit coupling is left out, which can move the gradients at and beside Ta. In our tests it moved some heavy elements' by next to nothing, and Bi's in Bi₂Se₃ by over half.", "The gradients are those of the magnetic state, whose order, uneven filling of the orbitals or slight distortion can give a site a gradient or an asymmetry that the structure's symmetry forbids. Where it makes a site's atoms differ, the largest is given. An NQR line leaves out the hyperfine field of that order, which would split it.", "The remaining notes are on the crystal's structure and ground state.", "r²SCAN can give a metal moments that are too large, or that the real one lacks, and can choose the wrong order."], "caution": "Some of these results are doubtful; see the notes after them.", "structure": {"cell": {"a": 5.004, "c": 7.057}, "sites": [["Ta", "1a", 0, 0, 0], ["Ni", "1b", 0, 0, 0.5], ["Ni", "1d", 0.5, 0.5, 0.5], ["Ni", "2e", 0, 0.5, 0.5], ["Ni", "2f", 0, 0.5, 0], ["Ni", "8r", 0.2513, 0.2513, 0.2581], ["Zn", "1c", 0.5, 0.5, 0]], "relaxed_in": "r²SCAN", "starting_structure": "a calculated one from the Alexandria database"}, "values": {"sites": {"Ta": {"Vzz_1e21_V_per_m2": -7.06, "asymmetry": 0.0, "isotope": "181Ta", "quadrupole_coupling_size_MHz": 541, "highest_NQR_line_MHz": 116}, "Ni1": {"Vzz_1e21_V_per_m2": 3.32, "asymmetry": 0.0, "isotope": "61Ni", "quadrupole_coupling_size_MHz": 13.0, "highest_NQR_line_MHz": 6.49}, "Ni2": {"Vzz_1e21_V_per_m2": -1.83, "asymmetry": 0.0, "isotope": "61Ni", "quadrupole_coupling_size_MHz": 7.17, "highest_NQR_line_MHz": 3.58}, "Ni3": {"Vzz_1e21_V_per_m2": 1.39, "asymmetry": 0.66, "isotope": "61Ni", "quadrupole_coupling_size_MHz": 5.44, "highest_NQR_line_MHz": 2.91}, "Ni4": {"Vzz_1e21_V_per_m2": 4.48, "asymmetry": 0.21, "isotope": "61Ni", "quadrupole_coupling_size_MHz": 17.5, "highest_NQR_line_MHz": 8.83}, "Ni5": {"Vzz_1e21_V_per_m2": -0.4, "asymmetry": 0.33, "isotope": "61Ni", "quadrupole_coupling_size_MHz": 1.56, "highest_NQR_line_MHz": 0.794}, "Zn": {"Vzz_1e21_V_per_m2": 0.03}}}, "ground_state": {"method": "r²SCAN", "program": "our DFT code", "energy_above_hull_meV_per_atom": 54, "magnetic_order": "ferromagnetic"}, "notes_on_the_results": {"notes": ["At Zn, a coarser mesh of k-points changes the gradient by 35%.", "The gradient at Ni1, Ni2, Ni3, Ni4 and Ni5 is less sure than the known error says. In our repeats of gradients over 0.3 × 10²¹ V/m² that passed our other checks, our DFT code's and VASP's sizes differed by over a quarter at 17 of 48 sites of Ni and 12 of 44 of Ir, against 4% of all others.", "At Ta, Ni1, Ni2, Ni3, Ni4 and Ni5, a coarser mesh of k-points may change the gradient by up to a quarter, or by 0.04 × 10²¹ V/m² where it is small.", "At Zn the asymmetry comes out as 0.00, with Vzz along c, and 67Zn's coupling and highest NQR line as 0.075 and 0.022 MHz. Only Vzz is given as a value, and it shows only that the gradient is near zero, since in a metal so small a one may be mostly the k-mesh's noise."]}, "run_times": {"this_property": ["Our DFT code, r²SCAN single point with electric field gradients, 2 runs (16 atoms, spin-polarised): 60 s (490 k-points) and 2.5 min (1,134 k-points) on 16 vCPUs (Intel Xeon)."]}}